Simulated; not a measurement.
{"formula": "Ca2LaCo4Ga2", "space_group": "C2/m", "property": "plasma frequency and Fermi velocity", "method": {"name": "r²SCAN", "program": "The DFT code and BoltzTraP2 26.3.1", "known_error": "In our tests on 28 metals, its plasma frequencies missed the measured ones by 13% in the median and were mostly too high, most of all in the magnets Fe and FeSn, at 1.7 and 2.6 times the measured."}, "notes": ["BoltzTraP2 interpolated the bands from 2664 irreducible k-points. The sums over the Fermi surface are at 300 K, without spin–orbit coupling. The plasma frequency is Drude's, unscreened. All electrons are taken to have one mean free path λ, which isn't calculated. Correlations that make electrons heavier are left out.", "These are the figures of the magnetic order that is given, and can change much with that order.", "The remaining notes are on the crystal's structure and ground state.", "r²SCAN puts the magnetic metals Cr, Fe and Co too low in energy beside many of their compounds, so one that has been made can seem unstable, most of all where that element is among its competing phases.", "r²SCAN can give a metal moments that are too large, or that the real one lacks, and can choose the wrong order."], "values": {"plasma_frequency_eV": 2.97, "rms_fermi_velocity_1e5_m_per_s": 3.53, "resistivity_times_mean_free_path_1e-16_ohm_m2": 23.3, "lowest_plasma_frequency_eV": 1.93, "highest_plasma_frequency_eV": 3.97, "resistivity_times_mean_free_path_along_best_axis_1e-16_ohm_m2": 14.3, "resistivity_times_mean_free_path_along_worst_axis_1e-16_ohm_m2": 44.0, "spin_polarisation_of_current_percent": 63}, "structure": {"cell": {"a": 10.516, "b": 4.245, "c": 8.034, "beta": 104.36}, "sites": [["Ca", "4i", 0.3692, 0, 0.6133], ["La", "2a", 0, 0, 0], ["Co", "4i", 0.0787, 0, 0.6378], ["Co", "4i", 0.2373, 0, 0.9201], ["Ga", "4i", 0.333, 0, 0.2284]], "relaxed_in": "r²SCAN", "starting_structure": "a calculated one from the Open Quantum Materials Database"}, "ground_state": {"method": "r²SCAN", "program": "dft", "energy_above_hull_meV_per_atom": 139, "magnetic_order": "ferromagnetic"}, "notes_on_the_results": {"notes": ["The plasma frequency is 3.97 eV along b, 2.66 at 12° from [101] and 1.93 at 3° from [10−1], with a root mean square of 2.97.", "The resistivity times λ is 14.3 × 10⁻¹⁶ Ω m² along b, 27.8 at 14° from [101] and 44.0 at 2° from [10−1], with a harmonic mean of 23.3.", "The mean plasma frequency is 2.68 eV for the majority spin and 1.28 eV for the minority spin, which add in squares. In these sums the two spins have 0.29 and 0.24 states per eV and atom, with root-mean-square velocities of 4.30 and 2.26 × 10⁵ m/s. With one relaxation time, the current's spin polarisation is 63%, in favour of the majority spin."]}, "run_times": {"this_property": ["r²SCAN single point with band energies, 11 runs (9 atoms, 576 k-points, spin-polarised): from 35 s (bands at 320 k-points) to 60 s (bands at 666 k-points) on 16 vCPUs (AMD EPYC), summing to 8.6 min.", "BoltzTraP2, band interpolation and Boltzmann transport, 4 runs (9 atoms, 12 bands): from 5 s (349 irreducible k-points) to 41 s (2,664 irreducible k-points) on 4 vCPUs (AMD EPYC), summing to 62 s.", "Together these used 2.3 vCPU-hours."]}}